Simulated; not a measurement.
{"formula": "AuGaSn2", "space_group": "R3m", "property": "Mössbauer parameters", "of": {"nucleus": "197Au"}, "method": {"name": "r²SCAN", "program": "dft", "known_error": "Those of linear gold(I) were 11 to 38% too small, and those of square-planar gold(III) up to 1.9 mm/s off, most of all where the measured one is near zero."}, "notes": ["Spin–orbit coupling is left out, which can move the gradients at and beside Au and Sn. In our tests it moved some heavy elements' by next to nothing, and Bi's in Bi₂Se₃ by over half.", "The line was fitted to shifts from −1.47 to +2.45 mm/s, so one outside that range may be further off.", "The remaining notes are on the crystal's structure and ground state.", "r²SCAN puts grey tin, the reference for Sn, about 0.1 eV per atom too far below white tin, the metal (against the real difference in Mehl et al., arXiv:2010.07168). So a metal's formation energy can be about 0.1 eV too high for each Sn atom, as our fit to measured intermetallics also finds, with a wide scatter. That changes its energy above the hull only where elemental Sn is a competing phase."], "values": {"sites": {"Au": {"isomer_shift_mm_per_s": null, "quadrupole_splitting_mm_per_s": 0.14, "Vzz_1e21_V_per_m2": 1.29, "asymmetry": 0, "Vzz_axis": "along c (towards a neighbouring Ga)"}}}, "structure": {"cell": {"a": 4.305, "c": 17.878}, "sites": [["Au", "3a", 0, 0, 0], ["Ga", "3a", 0, 0, 0.1598], ["Sn", "3a", 0, 0, 0.409], ["Sn", "3a", 0, 0, 0.5863]], "relaxed_in": "r²SCAN", "starting_structure": "a calculated one from the Alexandria database"}, "ground_state": {"method": "r²SCAN", "program": "dft", "energy_above_hull_meV_per_atom": 141, "magnetic_order": "none"}, "notes_on_the_results": {"notes": ["The parameters are for atoms at rest. Velocities are for the γ ray of 77.3 keV. The splitting has the sign of eQVzz, for the ground level's tabulated quadrupole moment Q of +547 mb (Stone, IAEA, INDC(NDS)-0833, 2021).", "At Au the isomer shift comes out as +3.67 mm/s.", "By Löwdin's projections in the DFT code, Au's d orbitals hold 9.61 electrons, and dxy + dx²−y² − (dxz + dyz)/2 − dz² is 0.00, with z along the axis of Vzz. These counts move charge from anions to cations, so they compare only between sites with like neighbours, and to about 0.03 electron. A positive imbalance makes Vzz more positive, but uneven p orbitals, which aren't counted, often outweigh it.", "The isomer shift is against a source in Pt, from the density at the nucleus by a straight line that is fitted to the measured shifts of 12 sites. It misses those by nearly a fifth of their range, so the shift isn't given as a value."]}, "run_times": {"this_property": ["r²SCAN single point with electric field gradients (4 atoms, 12,800 k-points): 3.4 min on 4 vCPUs (Intel Xeon).", "r²SCAN single point with electric field gradients on a coarser k-mesh as a check (4 atoms, 5,324 k-points): 41 s on 4 vCPUs (Intel Xeon).", "r²SCAN single point (4 atoms, 2,560 k-points): 66 s on 4 vCPUs (Intel Xeon).", "Together these used 21 vCPU-minutes."]}}